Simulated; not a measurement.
{"formula": "CsCdCl3", "space_group": "Pm-3m", "property": "large polarons", "method": {"name": "r²SCAN+rVV10, by Fröhlich's model and Feynman's solution of it, from the band masses, the Born charges and the vibrations at Γ, with the response to a field in r²SCAN", "program": "dft", "known_error": "In our tests on six simple semiconductors and halides, the electrons' coupling lay within 20% of the value that follows from measurements in five (listed by Devreese, arXiv:cond-mat/0004497) and was half of it in CuCl (whose measured phonon we took from memory), and holes, edges of d or f bands and compounds of Pb, Bi or Po weren't tested."}, "notes": ["Masses are in electron masses, at the polar phonons' energy from each band edge, and α is the Fröhlich coupling. The model leaves out short-range forces, which can trap a carrier whatever its α.", "The remaining notes are on the crystal's structure and ground state.", "The gap of a halide in r²SCAN+rVV10 is typically 25 to 35% too narrow, by our tests."], "values": {"electron_frohlich_coupling": 2.66, "electron_polaron_binding_meV": 62, "electron_polaron_mass_m_e": 0.47, "hole_frohlich_coupling": 5.61, "hole_polaron_binding_meV": null, "hole_polaron_mass_m_e": null, "mean_longitudinal_polar_phonon_meV": 22}, "structure": {"cell": {"a": 5.218}, "sites": [["Cs", "1a", 0, 0, 0], ["Cd", "1b", 0.5, 0.5, 0.5], ["Cl", "3c", 0, 0.5, 0.5]], "relaxed_in": "r²SCAN+rVV10", "starting_structure": "a calculated one from the Materials Project"}, "ground_state": {"method": "r²SCAN+rVV10", "program": "dft", "energy_above_hull_meV_per_atom": 0, "magnetic_order": "none"}, "notes_on_the_results": {"notes": ["ε∞ is 3.21 and ε₀ is 9.27, and 1/ε∞ − 1/ε₀, as a mean over directions, is 0.204. The longitudinal polar modes that screen most lie between 17 and 35 meV.", "Electrons, at Γ: the conductivity mass is 0.27, and α uses ⟨√m⟩² = 0.27. Summed over the polar modes, α is 2.66, and with a mean phonon of 22 meV the length √(ħ/2mω) is 25.0 Å. The polaron is bound by 61.8 meV, and its mass is 0.47.", "Holes, at R: the conductivity mass is 0.75, and α uses ⟨√m⟩² = 1.2, over 2 bands. Summed over the polar modes, α is 5.61, and with a mean phonon of 22 meV the length √(ħ/2mω) is 11.9 Å. The polaron is bound by 139 meV, and its mass is 4.0. The bands' mixing, which is left out, would make the polaron heavier. By direction and band, the masses run from about 0.30 to 96 or more, so one mass stands for them only roughly. The polaron's binding and mass count as no value, since so strongly coupled a carrier may well trap itself and hop, which a large polaron's model doesn't describe. Many carriers would lie further from the edge than the band was followed, so the conductivity mass and the polaron's mass are rough. At 0.60 Å⁻¹ from this edge the band is still within 0.01 eV of it, so these carriers' values are rough.", "Each band within 0.12 eV of an edge is calculated out to 0.4 Å⁻¹ from it, and interpolated smoothly between the calculated directions. The conductivity mass is from the carriers' mean squared speed in those bands, by Boltzmann's weights. Their kT is set to two fifths of the phonons' energy, so that a parabolic band's current would be carried at that energy.", "For the coupling and the range of masses, a band is taken as a parabola in each direction, which understates α and the polaron's mass where it flattens further out. Where it doesn't reach the phonons' energy, the parabola is fitted where it comes nearest to that, and is rough. In the coupling, a split-off band counts by its Boltzmann factor at 300 K, or is left out if it's over 0.04 eV away and flat in some direction. A polaron's mass is the conductivity mass times the factor that Feynman's whole solution gives for the ellipsoid that best fits its band."]}, "run_times": {"this_property": ["r²SCAN+rVV10 finite-difference Γ-point phonons with their ground state (5 atoms, 54 k-points): 17 s on 4 vCPUs (AMD EPYC).", "r²SCAN DFPT permittivity and Born charges with their ground state (5 atoms, 54 k-points, further k-points of its own for the field's response): 15 s on 4 vCPUs (AMD EPYC).", "r²SCAN+rVV10 single point with band energies, 2 runs (5 atoms, 54 k-points, bands at 49 k-points): 8 s each on 4 vCPUs (AMD EPYC).", "r²SCAN+rVV10 single point with band energies (5 atoms, 54 k-points, bands at 169 k-points): 10 s on 4 vCPUs (Intel Xeon).", "Together these used 3.9 vCPU-minutes."]}}